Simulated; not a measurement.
{"formula": "Zr6Rh5Au", "space_group": "Immm", "property": "Bader charges", "method": {"name": "r²SCAN, with Bader's analysis of the density", "program": "our DFT code", "known_error": "In our tests on over 100 crystals, our DFT code's and VASP's mean charges of an element differed by 0.01 e in the median, and by about 0.3 e at most, in perchlorates, where our DFT code's match a calculation with all the electrons."}, "notes": ["Sites are numbered by element in the order of the structure's list, and are given only where an element's atoms differ by 0.05 e or more.", "A Bader charge is not an oxidation state: in a salt it's usually smaller, and in an alloy it also counts how the atoms share the space.", "Our own script averages the atoms' charges, and gives any maximum of the density on a bond between two like atoms of a non-metal or metalloid to those atoms.", "Electrons between the atoms, as in an electride, count as an atom's unless the density has a maximum there.", "The values leave out spin–orbit coupling."], "values": {"mean_charges_e": {"Zr": 1.58, "Rh": -1.58, "Au": -1.62}, "charges_of_unlike_sites_e": {"Rh1": -1.57, "Rh2": -1.55, "Rh3": -1.61}, "mean_basin_volumes_Å3": {"Zr": 13.8, "Rh": 22.2, "Au": 24.1}}, "structure": {"cell": {"a": 4.61, "b": 6.728, "c": 14.023}, "sites": [["Zr", "4g", 0, 0.2444, 0], ["Zr", "8l", 0, 0.2506, 0.3314], ["Rh", "2b", 0, 0.5, 0.5], ["Rh", "4i", 0, 0, 0.161], ["Rh", "4j", 0.5, 0, 0.3215], ["Au", "2c", 0.5, 0.5, 0]], "relaxed_in": "r²SCAN", "starting_structure": "a calculated one from the Alexandria database"}, "ground_state": {"method": "r²SCAN", "program": "our DFT code", "energy_above_hull_meV_per_atom": 101, "magnetic_order": "none"}, "run_times": {"this_property": ["Our DFT code, r²SCAN single point with Bader charges (12 atoms, 432 k-points): 11 s on 16 vCPUs (Intel Xeon)."]}}